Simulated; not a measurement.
{"formula": "SbXe2F9", "space_group": "Cc", "property": "electric field gradients and quadrupole couplings", "method": {"name": "r²SCAN+rVV10", "program": "dft", "known_error": "In our tests on 74 crystals, 83 quadrupole couplings of various elements lay typically 10% from the measured ones, and within 25% four times in five, though small ones can be far off."}, "notes": ["The gradients are for atoms at rest. Vzz is the tensor's principal value of largest size. A coupling is the size of eQVzz/h, for the isotope's tabulated quadrupole moment Q (Stone, IAEA, INDC(NDS)-0833, 2021). A site's number counts its element's sites in the structure's order.", "Spin–orbit coupling is left out, which can move the gradients at and beside Sb and Xe. In our tests it moved some heavy elements' by next to nothing, and Bi's in Bi₂Se₃ by over half.", "The remaining notes are on the crystal's structure and ground state.", "In a crystal of molecules, the gap in r²SCAN+rVV10 was typically 35 to 45% narrower than by G₀W₀ in our tests.", "With spin–orbit coupling a gap in r²SCAN+rVV10 is usually too narrow, so it needn't be nearer the real one than the gap without."], "structure": {"cell": {"a": 14.197, "b": 8.089, "c": 9.732, "beta": 130.21}, "sites": [["Sb", "4a", 0, 0.1249, 0], ["Xe", "4a", 0.1724, 0.4174, 0.5299], ["Xe", "4a", 0.3054, 0.0954, 0.9556], ["F", "4a", 0.0349, 0.1041, 0.5516], ["F", "4a", 0.0674, 0.1642, 0.2399], ["F", "4a", 0.0891, 0.461, 0.8068], ["F", "4a", 0.1602, 0.158, 0.0769], ["F", "4a", 0.2825, 0.2935, 0.7877], ["F", "4a", 0.3354, 0.0796, 0.6153], ["F", "4a", 0.3404, 0.3989, 0.4255], ["F", "4a", 0.4355, 0.4099, 0.2613], ["F", "4a", 0.4691, 0.1453, 0.4492]], "relaxed_in": "r²SCAN+rVV10", "starting_structure": "a calculated one from the Materials Project"}, "values": {"sites": {"Sb": {"Vzz_1e21_V_per_m2": -1.75, "asymmetry": 0.73, "Vzz_axis": "at 24° to its shortest bond (to F)", "isotope": "121Sb", "quadrupole_coupling_size_MHz": 22.9, "highest_NQR_line_MHz": 6.34}, "Xe1": {"Vzz_1e21_V_per_m2": 264, "asymmetry": 0.02, "isotope": "131Xe", "quadrupole_coupling_size_MHz": 727, "highest_NQR_line_MHz": 364}, "Xe2": {"Vzz_1e21_V_per_m2": 260, "asymmetry": 0.02, "isotope": "131Xe", "quadrupole_coupling_size_MHz": 717, "highest_NQR_line_MHz": 359}, "F1": {"Vzz_1e21_V_per_m2": 15.4, "asymmetry": 0.05}, "F2": {"Vzz_1e21_V_per_m2": 15.2, "asymmetry": 0.08}, "F3": {"Vzz_1e21_V_per_m2": 31.0, "asymmetry": 0.02}, "F4": {"Vzz_1e21_V_per_m2": 14.9, "asymmetry": 0.04}, "F5": {"Vzz_1e21_V_per_m2": 22.8, "asymmetry": 0.24}, "F6": {"Vzz_1e21_V_per_m2": 31.3, "asymmetry": 0.01}, "F7": {"Vzz_1e21_V_per_m2": 15.7, "asymmetry": 0.03}, "F8": {"Vzz_1e21_V_per_m2": 15.5, "asymmetry": 0.04}, "F9": {"Vzz_1e21_V_per_m2": 14.6, "asymmetry": 0.05}}}, "ground_state": {"method": "r²SCAN+rVV10", "program": "dft", "energy_above_hull_meV_per_atom": 0, "magnetic_order": "none"}, "notes_on_the_results": {"notes": ["By Löwdin's projections, Sb's p orbital along the axis of Vzz holds 0.49 electrons, and the two across it 0.49 each on average. These counts move charge from anions to cations, so they compare only between sites with like neighbours, and to about 0.03 electron. In our tests an imbalance of under 0.2 electron followed the gradient poorly."]}, "run_times": {"this_property": ["r²SCAN+rVV10 single point with electric field gradients (24 atoms, 96 k-points): 49 s on 16 vCPUs (AMD EPYC).", "r²SCAN+rVV10 single point (24 atoms, 96 k-points): 46 s on 16 vCPUs (AMD EPYC).", "Together these used 25 vCPU-minutes."]}}